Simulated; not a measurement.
{"formula": "ZrAu4Al3", "space_group": "R-3m", "property": "orbital make-up of the electronic states", "method": {"name": "r²SCAN, with Löwdin's projections of the states", "program": "our DFT code", "known_error": "In our tests on 61 crystals, our DFT code and VASP agreed within 0.05 eV on a centre and 1 point on a share nine times in ten, but another choice of orbitals often changes a share by 10 to 60% of itself, and typically moves a centre by 0.1 eV, or by 0.3 for an early metal's d and 0.7 for a metal's p."}, "notes": ["Our DFT code projects the states on free atoms' orbitals, made orthogonal by Löwdin's method, and our own script averages over energy, so counts and shares are approximate.", "A shell's centre is the mean energy of the middle 80% of its filled states, over all its element's atoms, and its marks are the means around their 10% and 90% points. Its count includes its share of the bonds, so a formally empty shell has one too.", "Energies are from the Fermi level, and states are counted down to −12 eV, or −17 for Zr 4d and Al 3p. A shell may have gaps between its marks, so its centre is a mean and needn't be a level. Weight in a distant band can pull a mark far out, and the centre too.", "Densities of states are of both spins, and are converged to about 5%, except beside narrow peaks and in dips. Those at the Fermi level are averaged over about 0.1 eV, so beside a steep edge they take in its tail.", "The rest of the states lies in shells that aren't named, such as most elements' outer s, or in no orbital, as between the atoms. Most metals' empty p shells aren't projected on, so their neighbours' counts and shares take in part of that weight.", "These states are calculated without spin–orbit coupling, which would split Au 5d."], "values": {"filled_shells": {"Zr 4d": {"electrons_per_atom": 3.2, "centre_eV": -2.48, "lower_mark_eV": -6.6, "upper_mark_eV": -0.4}, "Au 5d": {"electrons_per_atom": 9.6, "centre_eV": -5.75, "lower_mark_eV": -7.2, "upper_mark_eV": -4.0}, "Al 3p": {"electrons_per_atom": 2.4, "centre_eV": -4.47, "lower_mark_eV": -8.5, "upper_mark_eV": -0.8}}, "states_at_the_fermi_level_per_eV_per_atom": 0.31, "mean_states_per_eV_per_atom_in_ranges_from_the_fermi_level": {"−1.5 to 0 eV": 0.38, "−0.3 to 0 eV": 0.33, "0 to 0.3 eV": 0.27, "0 to 1.5 eV": 0.36}, "shares_at_the_fermi_level_percent": {"Zr 4d": 34, "Al 3p": 34, "Au 5d": 14, "the rest": 18}, "states_at_the_fermi_level_per_eV_per_atom_of_its_element": {"Zr 4d": 0.84, "Au 5d": 0.084, "Al 3p": 0.28}}, "structure": {"cell": {"a": 4.4, "c": 24.586}, "sites": [["Zr", "3a", 0, 0, 0], ["Au", "6c", 0, 0, 0.13], ["Au", "6c", 0, 0, 0.3912], ["Al", "3b", 0, 0, 0.5], ["Al", "6c", 0, 0, 0.2527]], "relaxed_in": "r²SCAN", "starting_structure": "a calculated one from the Alexandria database"}, "ground_state": {"method": "r²SCAN", "program": "our DFT code", "energy_above_hull_meV_per_atom": 71, "magnetic_order": "none"}, "notes_on_the_results": {"notes": ["Within 1.5 eV of the Fermi level the density of states, per eV and atom and averaged over about 0.1 eV, is highest (0.73) at the upper end of that range. Within 1.5 eV of the Fermi level it is lowest (0.25) at +0.35 eV."]}, "run_times": {"this_property": ["Our DFT code, r²SCAN single point with density of states (8 atoms, 10×10×10 k-mesh, 17×17×17 k-mesh for the density of states): 36 s on 16 vCPUs (Intel Xeon)."]}}